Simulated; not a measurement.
{"formula": "Pd3Cu2Ag2", "space_group": "C2/m", "property": "relaxed structure and formation energy", "method": {"name": "r²SCAN", "program": "dft", "known_error": "On alloys and other crystals with few anions or none in our tests, it missed measured formation enthalpies by 0.05 eV per atom and volumes by 1.5% on average. Its competing phases and elements may have used any of our builds. Put on one zero, their energies agreed within 0.13 meV per atom in nine of ten, but about one magnetic run in fifty ended in another state."}, "notes": ["A learned potential took the relaxation's first steps, and DFT finished it. No distortion of lower symmetry was looked for, except any that an order of spins or orbitals brings, so the crystal may be unstable against one.", "The hull is built from a list of measured and predicted phases of these elements, in the same method. Most of those were relaxed by a learned potential and then loosely by DFT, which in a few left the potential's cell as it was.", "In our tests the cohesive energies of 22 transition metals missed by 0.4 eV per atom on average, and a compound carries its elements' errors in proportion.", "The states at the Fermi level are averaged over about 0.1 eV.", "A label such as Pd1 counts that element's sites, in the structure's order.", "The formation energy is relative to fcc Pd (ferromagnetic in r²SCAN, unlike the real metal; the moments lower that metal by about 10 meV per Pd atom), fcc Cu and fcc Ag.", "Our list of phases has no other structure of this formula, so none was compared."], "values": {"formation_energy_eV_per_atom": -0.06, "energy_above_hull_meV_per_atom": 43, "cohesive_energy_eV_per_atom": 3.75, "band_gap_eV": 0.0, "states_at_fermi_level_per_eV_per_atom": 0.25, "unenhanced_sommerfeld_coefficient_mJ_per_K2_per_mol_of_atoms": 0.59, "density_g_per_cm3": 10.74, "volume_Å3_per_atom": 14.62, "magnetic_order": "none", "dimensions_of_bonding": 3, "is_polar": false, "nearest_neighbours_Å": {"Cu–Cu": 2.5, "Pd–Cu": 2.61, "Cu–Ag": 2.67}, "neighbours": {"Pd1": "2 Cu at 2.65 Å, 6 Ag at 2.80 Å and 4 Pd at 2.84 Å [cuboctahedron]", "Pd2": "5 Cu (2 at 2.61, 1 at 2.63 and 2 at 2.80 Å), 3 Pd (1 at 2.64 and 2 at 2.84 Å) and 4 Ag (3 at 2.77 and 1 at 2.83 Å) [cuboctahedron]", "Cu": "3 Cu (1 at 2.50 and 2 at 2.97 Å), 6 Pd at 2.61 to 2.80 Å and 3 Ag (2 at 2.67 and 1 at 2.71 Å) [cuboctahedron]", "Ag": "3 Cu (2 at 2.67 and 1 at 2.71 Å), 7 Pd (3 at 2.77, 3 at 2.80 and 1 at 2.83 Å) and 2 Ag at 2.89 Å [cuboctahedron]"}, "lowest_mixture_of_other_formulas": [{"formula": "PdCu", "space_group": "Pm-3m", "share_of_atoms": 0.571, "formation_energy_eV_per_atom": -0.124, "structure_is_from": "the Materials Project"}, {"formula": "PdAg3", "space_group": "P4/mmm", "share_of_atoms": 0.245, "formation_energy_eV_per_atom": -0.075, "structure_is_by_analogy": true}, {"formula": "Pd4Ag5", "space_group": "C2/m", "share_of_atoms": 0.184, "formation_energy_eV_per_atom": -0.076, "structure_is_from": "Alexandria"}], "energy_above_that_mixture_meV_per_atom": 43}, "structure": {"cell": {"a": 8.702, "b": 4.014, "c": 5.887, "beta": 95.38}, "sites": [["Pd", "2a", 0, 0, 0], ["Pd", "4i", 0.4132, 0, 0.3035], ["Cu", "4i", 0.13, 0, 0.4252], ["Ag", "4i", 0.2931, 0, 0.8405]], "relaxed_in": "r²SCAN", "before_relaxation": {"source": "a calculated one from the Alexandria database", "space_group": "C2/m", "cell": {"a": 8.807, "b": 4.04, "c": 6.011, "beta": 95.87}, "sites": [["Pd", "2a", 0, 0, 0], ["Pd", "4i", 0.4152, 0, 0.3023], ["Cu", "4i", 0.1307, 0, 0.4253], ["Ag", "4i", 0.2922, 0, 0.8417]]}}, "notes_on_the_results": {"notes": ["No lower state came from starting with parallel spins.", "Its electrons could fill whole bands, but these overlap the next by at least 1.33 eV."]}, "run_times": {"relaxation_and_ground_state": ["The learned potential PET-MAD, first guess at the structure, which DFT may not use (7 atoms): 12 s on 4 vCPUs (Intel Xeon).", "r²SCAN single point, 4 runs (7 atoms): from 13 s (100 k-points, spin-polarised) to 21 s (320 k-points, spin-polarised, light settings) on 4 vCPUs (Intel Xeon), summing to 65 s.", "r²SCAN single point (7 atoms, 972 k-points): 6 s on 16 vCPUs (AMD EPYC).", "r²SCAN relaxation (7 atoms, 400 k-points, 5 steps): 10 s on 16 vCPUs (Intel Xeon).", "r²SCAN single point with band energies (7 atoms, 480 k-points, bands at 543 k-points): 10 s on 16 vCPUs (AMD EPYC).", "Together these used 12 vCPU-minutes."]}}